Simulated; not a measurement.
{"formula": "SrS3O9", "space_group": "P2_1", "property": "infrared spectrum", "method": {"name": "r²SCAN, from the harmonic vibrations at Γ and the Born charges", "program": "dft", "known_error": "In our tests of r²SCAN on 200 measured infrared and Raman lines of 41 crystals, half of the frequencies were within 1.6% and nine in ten within 7%, soft ones worst, but no intensity was compared with a measurement."}, "notes": ["By symmetry, the optical modes are 38A + 37B, seen in both Raman and infrared spectra.", "Only a few kinds of bond are examined in naming a mode's motion, so it may also stretch others.", "The lines are at their harmonic, transverse frequencies. Stability away from Γ wasn't calculated. Intensities are areas, averaged over directions and for a mole of the formula as it's written. A relative one has the largest as 100. Brackets give the direction of the field that is absorbed. Only the main shares of the kinetic energy are given.", "The remaining notes are on the crystal's structure and ground state.", "The gap in r²SCAN is typically 20 to 30% too narrow, by our tests."], "caution": "Some of these results are doubtful; see the notes after them.", "structure": {"cell": {"a": 7.148, "b": 7.63, "c": 8.639, "beta": 125.76}, "sites": [["Sr", "2a", 0.072, 0, 0.3409], ["S", "2a", 0.055, 1.0012, 0.7429], ["S", "2a", 0.3063, 0.3975, 0.2221], ["S", "2a", 0.4626, 0.8457, 0.178], ["O", "2a", 0.0729, 0.8232, 0.6951], ["O", "2a", 0.2013, 0.5246, 0.3095], ["O", "2a", 0.1754, 0.4395, 1.0213], ["O", "2a", 0.0475, 0.1339, 0.6187], ["O", "2a", 0.2781, 0.2213, 0.2657], ["O", "2a", 0.2167, 1.0451, 0.9436], ["O", "2a", 0.3544, 0.854, 0.2761], ["O", "2a", 0.335, 0.4553, 0.7405], ["O", "2a", 0.5417, 0.46, 0.332]], "relaxed_in": "r²SCAN", "starting_structure": "a calculated one from the Alexandria database"}, "values": {"infrared_active_lines": 75, "strongest_line_cm-1": 1265, "its_intensity_km_per_mol": 860, "total_intensity_km_per_mol": 6813, "highest_polar_longitudinal_frequency_cm-1": 1334, "lines": [{"frequency_cm-1": 21, "symmetry": "B (⊥ b)", "relative_intensity": 0, "raman_active": true, "kinetic_energy": "O 67%, S 25%"}, {"frequency_cm-1": 40, "symmetry": "A (∥ b)", "relative_intensity": 0, "raman_active": true, "kinetic_energy": "O 48%, S 26%, Sr 25%"}, {"frequency_cm-1": 47, "symmetry": "A (∥ b)", "relative_intensity": 0, "raman_active": true, "kinetic_energy": "O 52%, S 27%, Sr 20%"}, {"frequency_cm-1": 60, "symmetry": "A (∥ b)", "relative_intensity": 0, "raman_active": true, "kinetic_energy": "O 59%, Sr 23%, S 18%"}, {"frequency_cm-1": 64, "symmetry": "B (⊥ b)", "relative_intensity": 1, "raman_active": true, "kinetic_energy": "O 73%, S 17%"}, {"frequency_cm-1": 78, "symmetry": "A (∥ b)", "relative_intensity": 0, "raman_active": true, "kinetic_energy": "O 59%, S 25%, Sr 16%"}, {"frequency_cm-1": 83, "symmetry": "A (∥ b)", "relative_intensity": 2, "raman_active": true, "kinetic_energy": "O 48%, S 30%, Sr 21%"}, {"frequency_cm-1": 91, "symmetry": "B (⊥ b)", "relative_intensity": 1, "raman_active": true, "kinetic_energy": "Sr 46%, O 35%, S 18%"}, {"frequency_cm-1": 92, "symmetry": "B (⊥ b)", "relative_intensity": 0, "raman_active": true, "kinetic_energy": "O 81%"}, {"frequency_cm-1": 97, "symmetry": "A (∥ b)", "relative_intensity": 0, "raman_active": true, "kinetic_energy": "O 79%"}, {"frequency_cm-1": 98, "symmetry": "B (⊥ b)", "relative_intensity": 2, "raman_active": true, "kinetic_energy": "O 75%, S 24%"}, {"frequency_cm-1": 104, "symmetry": "B (⊥ b)", "relative_intensity": 5, "raman_active": true, "kinetic_energy": "O 60%, Sr 21%, S 19%"}, {"frequency_cm-1": 109, "symmetry": "B (⊥ b)", "relative_intensity": 1, "raman_active": true, "kinetic_energy": "O 67%, S 24%"}, {"frequency_cm-1": 110, "symmetry": "A (∥ b)", "relative_intensity": 0, "raman_active": true, "kinetic_energy": "O 83%, S 15%"}, {"frequency_cm-1": 116, "symmetry": "A (∥ b)", "relative_intensity": 10, "raman_active": true, "kinetic_energy": "O 43%, Sr 42%, S 15%"}, {"frequency_cm-1": 116, "symmetry": "B (⊥ b)", "relative_intensity": 0, "raman_active": true, "kinetic_energy": "O 53%, S 29%, Sr 18%"}, {"frequency_cm-1": 124, "symmetry": "A (∥ b)", "relative_intensity": 0, "raman_active": true, "kinetic_energy": "O 77%, S 22%"}, {"frequency_cm-1": 128, "symmetry": "B (⊥ b)", "relative_intensity": 0, "raman_active": true, "kinetic_energy": "O 52%, S 32%, Sr 17%"}, {"frequency_cm-1": 130, "symmetry": "A (∥ b)", "relative_intensity": 0, "raman_active": true, "kinetic_energy": "O 66%, Sr 28%"}, {"frequency_cm-1": 143, "symmetry": "A (∥ b)", "relative_intensity": 2, "raman_active": true, "kinetic_energy": "O 68%, S 21%"}, {"frequency_cm-1": 145, "symmetry": "B (⊥ b)", "relative_intensity": 13, "raman_active": true, "kinetic_energy": "O 56%, Sr 35%"}, {"frequency_cm-1": 150, "symmetry": "B (⊥ b)", "relative_intensity": 8, "raman_active": true, "kinetic_energy": "O 43%, Sr 38%, S 19%"}, {"frequency_cm-1": 151, "symmetry": "A (∥ b)", "relative_intensity": 0, "raman_active": true, "kinetic_energy": "O 53%, Sr 31%, S 16%"}, {"frequency_cm-1": 165, "symmetry": "A (∥ b)", "relative_intensity": 0, "raman_active": true, "kinetic_energy": "O 67%, S 21%"}, {"frequency_cm-1": 166, "symmetry": "B (⊥ b)", "relative_intensity": 8, "raman_active": true, "kinetic_energy": "O 78%"}, {"frequency_cm-1": 173, "symmetry": "A (∥ b)", "relative_intensity": 2, "raman_active": true, "kinetic_energy": "O 47%, Sr 28%, S 24%"}, {"frequency_cm-1": 185, "symmetry": "B (⊥ b)", "relative_intensity": 3, "raman_active": true, "kinetic_energy": "O 70%, S 20%"}, {"frequency_cm-1": 200, "symmetry": "B (⊥ b)", "relative_intensity": 0, "raman_active": true, "kinetic_energy": "O 91%", "motion": "bends S₂O₇ groups"}, {"frequency_cm-1": 211, "symmetry": "A (∥ b)", "relative_intensity": 0, "raman_active": true, "kinetic_energy": "O 91%", "motion": "bends S₂O₇ groups"}, {"frequency_cm-1": 224, "symmetry": "A (∥ b)", "relative_intensity": 0, "raman_active": true, "kinetic_energy": "O 89%", "motion": "turns SO₂ groups"}, {"frequency_cm-1": 225, "symmetry": "B (⊥ b)", "relative_intensity": 2, "raman_active": true, "kinetic_energy": "O 88%"}, {"frequency_cm-1": 282, "symmetry": "B (⊥ b)", "relative_intensity": 13, "raman_active": true, "kinetic_energy": "O 60%, S 40%", "motion": "turns SO₂ groups"}, {"frequency_cm-1": 283, "symmetry": "A (∥ b)", "relative_intensity": 5, "raman_active": true, "kinetic_energy": "O 61%, S 38%", "motion": "turns SO₂ groups"}, {"frequency_cm-1": 306, "symmetry": "A (∥ b)", "relative_intensity": 0, "raman_active": true, "kinetic_energy": "O 91%", "motion": "bends S₂O₇ groups"}, {"frequency_cm-1": 307, "symmetry": "B (⊥ b)", "relative_intensity": 1, "raman_active": true, "kinetic_energy": "O 91%", "motion": "bends S₂O₇ groups"}, {"frequency_cm-1": 331, "symmetry": "B (⊥ b)", "relative_intensity": 1, "raman_active": true, "kinetic_energy": "O 88%", "motion": "bends S₂O₇ groups"}, {"frequency_cm-1": 332, "symmetry": "A (∥ b)", "relative_intensity": 0, "raman_active": true, "kinetic_energy": "O 88%", "motion": "bends S₂O₇ groups"}, {"frequency_cm-1": 339, "symmetry": "A (∥ b)", "relative_intensity": 0, "raman_active": true, "kinetic_energy": "O 84%, S 16%", "motion": "bends S₂O₇ groups"}, {"frequency_cm-1": 340, "symmetry": "B (⊥ b)", "relative_intensity": 2, "raman_active": true, "kinetic_energy": "O 83%, S 17%", "motion": "bends S₂O₇ groups"}, {"frequency_cm-1": 451, "symmetry": "A (∥ b)", "relative_intensity": 0, "raman_active": true, "kinetic_energy": "O 99%", "motion": "bends S₂O₇ groups"}, {"frequency_cm-1": 454, "symmetry": "B (⊥ b)", "relative_intensity": 2, "raman_active": true, "kinetic_energy": "O 99%", "motion": "bends S₂O₇ groups"}, {"frequency_cm-1": 497, "symmetry": "A (∥ b)", "relative_intensity": 0, "raman_active": true, "kinetic_energy": "O 90%", "motion": "bends S₂O₇ groups"}, {"frequency_cm-1": 503, "symmetry": "B (⊥ b)", "relative_intensity": 10, "raman_active": true, "kinetic_energy": "O 89%", "motion": "bends S₂O₇ groups"}, {"frequency_cm-1": 522, "symmetry": "A (∥ b)", "relative_intensity": 6, "raman_active": true, "kinetic_energy": "O 71%, S 29%", "motion": "bends S₂O₇ groups"}, {"frequency_cm-1": 528, "symmetry": "B (⊥ b)", "relative_intensity": 2, "raman_active": true, "kinetic_energy": "O 76%, S 24%", "motion": "bends S₂O₇ groups"}, {"frequency_cm-1": 540, "symmetry": "A (∥ b)", "relative_intensity": 6, "raman_active": true, "kinetic_energy": "O 69%, S 30%", "motion": "bends S₂O₇ groups"}, {"frequency_cm-1": 541, "symmetry": "B (⊥ b)", "relative_intensity": 21, "raman_active": true, "kinetic_energy": "O 67%, S 33%", "motion": "bends SO₂ groups"}, {"frequency_cm-1": 542, "symmetry": "A (∥ b)", "relative_intensity": 0, "raman_active": true, "kinetic_energy": "O 58%, S 42%"}, {"frequency_cm-1": 550, "symmetry": "B (⊥ b)", "relative_intensity": 60, "raman_active": true, "kinetic_energy": "O 55%, S 45%", "motion": "bends S₂O₇ groups"}, {"frequency_cm-1": 566, "symmetry": "B (⊥ b)", "relative_intensity": 1, "raman_active": true, "kinetic_energy": "O 78%, S 21%", "motion": "bends S₂O₇ groups"}, {"frequency_cm-1": 569, "symmetry": "A (∥ b)", "relative_intensity": 0, "raman_active": true, "kinetic_energy": "O 78%, S 22%", "motion": "bends S₂O₇ groups"}, {"frequency_cm-1": 600, "symmetry": "A (∥ b)", "relative_intensity": 4, "raman_active": true, "kinetic_energy": "O 81%, S 19%", "motion": "bends S₂O₇ groups"}, {"frequency_cm-1": 600, "symmetry": "B (⊥ b)", "relative_intensity": 6, "raman_active": true, "kinetic_energy": "O 81%, S 19%", "motion": "bends S₂O₇ groups"}, {"frequency_cm-1": 640, "symmetry": "A (∥ b)", "relative_intensity": 0, "raman_active": true, "kinetic_energy": "O 74%, S 26%", "motion": "bends S₂O₇ groups"}, {"frequency_cm-1": 642, "symmetry": "B (⊥ b)", "relative_intensity": 0, "raman_active": true, "kinetic_energy": "O 73%, S 27%", "motion": "bends S₂O₇ groups"}, {"frequency_cm-1": 728, "symmetry": "A (∥ b)", "relative_intensity": 10, "raman_active": true, "kinetic_energy": "O 72%, S 28%", "motion": "stretches S–O"}, {"frequency_cm-1": 734, "symmetry": "B (⊥ b)", "relative_intensity": 15, "raman_active": true, "kinetic_energy": "O 68%, S 32%", "motion": "stretches S–O"}, {"frequency_cm-1": 759, "symmetry": "B (⊥ b)", "relative_intensity": 70, "raman_active": true, "kinetic_energy": "O 79%, S 21%", "motion": "stretches S–O antisymmetrically"}, {"frequency_cm-1": 761, "symmetry": "A (∥ b)", "relative_intensity": 0, "raman_active": true, "kinetic_energy": "O 75%, S 25%", "motion": "stretches S–O"}, {"frequency_cm-1": 1044, "symmetry": "B (⊥ b)", "relative_intensity": 22, "raman_active": true, "kinetic_energy": "O 96%", "motion": "stretches S–O symmetrically"}, {"frequency_cm-1": 1046, "symmetry": "A (∥ b)", "relative_intensity": 0, "raman_active": true, "kinetic_energy": "O 96%", "motion": "stretches S–O symmetrically"}, {"frequency_cm-1": 1106, "symmetry": "B (⊥ b)", "relative_intensity": 4, "raman_active": true, "kinetic_energy": "O 85%", "motion": "stretches S–O symmetrically"}, {"frequency_cm-1": 1107, "symmetry": "A (∥ b)", "relative_intensity": 2, "raman_active": true, "kinetic_energy": "O 85%", "motion": "stretches S–O symmetrically"}, {"frequency_cm-1": 1152, "symmetry": "A (∥ b)", "relative_intensity": 3, "raman_active": true, "kinetic_energy": "O 74%, S 26%", "motion": "stretches S–O"}, {"frequency_cm-1": 1156, "symmetry": "B (⊥ b)", "relative_intensity": 53, "raman_active": true, "kinetic_energy": "O 74%, S 26%", "motion": "stretches S–O"}, {"frequency_cm-1": 1221, "symmetry": "B (⊥ b)", "relative_intensity": 45, "raman_active": true, "kinetic_energy": "O 58%, S 42%", "motion": "stretches S–O antisymmetrically"}, {"frequency_cm-1": 1227, "symmetry": "A (∥ b)", "relative_intensity": 6, "raman_active": true, "kinetic_energy": "O 59%, S 41%", "motion": "stretches S–O antisymmetrically"}, {"frequency_cm-1": 1250, "symmetry": "A (∥ b)", "relative_intensity": 30, "raman_active": true, "kinetic_energy": "O 56%, S 44%", "motion": "stretches S–O antisymmetrically"}, {"frequency_cm-1": 1265, "symmetry": "B (⊥ b)", "relative_intensity": 100, "raman_active": true, "kinetic_energy": "O 55%, S 45%", "motion": "stretches S–O antisymmetrically"}, {"frequency_cm-1": 1272, "symmetry": "A (∥ b)", "relative_intensity": 11, "raman_active": true, "kinetic_energy": "O 54%, S 45%", "motion": "stretches S–O antisymmetrically"}, {"frequency_cm-1": 1273, "symmetry": "B (⊥ b)", "relative_intensity": 24, "raman_active": true, "kinetic_energy": "O 55%, S 45%", "motion": "stretches S–O antisymmetrically"}, {"frequency_cm-1": 1282, "symmetry": "A (∥ b)", "relative_intensity": 75, "raman_active": true, "kinetic_energy": "O 55%, S 45%", "motion": "stretches S–O antisymmetrically"}, {"frequency_cm-1": 1293, "symmetry": "B (⊥ b)", "relative_intensity": 79, "raman_active": true, "kinetic_energy": "O 58%, S 42%", "motion": "stretches S–O antisymmetrically"}, {"frequency_cm-1": 1298, "symmetry": "A (∥ b)", "relative_intensity": 18, "raman_active": true, "kinetic_energy": "O 58%, S 42%", "motion": "stretches S–O antisymmetrically"}, {"frequency_cm-1": 1312, "symmetry": "B (⊥ b)", "relative_intensity": 15, "raman_active": true, "kinetic_energy": "O 55%, S 45%", "motion": "stretches S–O antisymmetrically"}]}, "ground_state": {"method": "r²SCAN", "program": "dft", "energy_above_hull_meV_per_atom": 21, "magnetic_order": "none"}, "notes_on_the_results": {"notes": ["The Born charges, as means over directions and each element's atoms, are 2.81 for Sr, 3.04 for S and −1.33 for O. A line's dipole needn't follow from the mean Born charges, since their principal values run from 1.37 to 4.13 for S and from −2.93 to −0.41 for O.", "The polar mode at 21 cm⁻¹ is so soft that a small error in the forces would move it far.", "The lowest vibration at Γ, at 21 cm⁻¹, is too near zero to tell whether the crystal would distort.", "The remaining notes are on the crystal's structure and ground state.", "The crystal's relaxation moved far from the starting structure."]}, "run_times": {"this_property": ["r²SCAN DFPT Γ-point phonons, permittivity and Born charges with their ground state (26 atoms, 30 k-points, further k-points of its own for the field's response): 2.3 min on 16 vCPUs (Intel Xeon)."]}}